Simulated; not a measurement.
{"formula": "Cd2ZnTe3", "space_group": "Cc", "property": "point defect", "of": {"defect": "Cd vacancy", "site": ["Cd", "4a", 0, 0.0845, 0]}, "method": {"name": "HSE06 supercell at one k-point, with the atoms held where r²SCAN+rVV10 left them after a search in PBEsol, and corrected for its size", "program": "VASP 6.6.1, with our DFT code for the band gap and the permittivities, and pydefect 0.10.1 for the correction", "known_error": "This sort of defect wasn't checked systematically, but donors' levels deeper than 0.1 eV were 0.3 eV from measured ones on average, and anion vacancies' 0.5 eV."}, "notes": ["Charges from +2 to −2 were calculated, in a supercell of 48 atoms whose images lie 11.9 Å apart. There, at one mean-value k-point, away from Γ, VASP relaxed 33 defect structures with PBEsol, and then, with r²SCAN+rVV10, the best at each charge that the defect held. A relaxation stops, often at its first step in the second functional, once it is predicted to gain under 4 meV more in the first or 8 meV in the second, and that gain is counted. One that runs out of steps may have up to 50 meV left. The size correction (after Kumagai and Oba) uses a static permittivity of 10.5 to 10.6 by axis. Of two sites it is on the one that is lowest at a charge of −2, by 0.00 eV in PBEsol. Its other charges were started only there, and on another site its levels may differ.", "The remaining notes are on the crystal's structure and ground state.", "The gap in r²SCAN+rVV10 is typically 20 to 30% too narrow, by our tests.", "With spin–orbit coupling a gap in r²SCAN+rVV10 is usually too narrow, so it needn't be nearer the real one than the gap without."], "caution": "Some of these results are doubtful; see the notes after them.", "structure": {"cell": {"a": 7.791, "b": 13.542, "c": 7.771, "beta": 109.16}, "sites": [["Cd", "4a", 0, 0.0845, 0], ["Cd", "4a", 0.0022, 0.2542, 0.4994], ["Zn", "4a", 0.0006, 0.4203, 0.9987], ["Te", "4a", 0.1166, 0.4253, 0.3602], ["Te", "4a", 0.1208, 0.2601, 0.8823], ["Te", "4a", 0.1423, 0.0843, 0.3832]], "relaxed_in": "r²SCAN+rVV10", "starting_structure": "a calculated one from the Alexandria database"}, "values": {"host_band_gap_eV": 1.76, "stable_charges": [2, 0, -2], "transition_levels": [{"charges": "+2/0", "above_valence_band_eV": 0.17, "below_conduction_band_eV": 1.59}, {"charges": "0/-2", "above_valence_band_eV": 0.45, "below_conduction_band_eV": 1.32}]}, "ground_state": {"method": "r²SCAN+rVV10", "program": "our DFT code", "energy_above_hull_meV_per_atom": 4, "magnetic_order": "none"}, "notes_on_the_results": {"notes": ["VASP then ran HSE06 on four of the defect's structures and on the perfect cell, with the atoms held. Those are the states that were stable in r²SCAN or might become so, and the hybrid hasn't tested any other charge. The valence-band top is the perfect cell's highest level, moved by r²SCAN's step from its k-point to the true top, and the gap of 1.8 eV is HSE06's by our DFT code. These values leave out spin–orbit coupling, which narrows the ground state's gap by 0.26 eV.", "As the Fermi level rises through the gap, the defect's charge goes from +2 to 0, then −2. (+2/0) lies 0.17 eV above the valence-band top and 1.59 eV below the conduction-band bottom. It takes more than one electron at once (negative U), and there the charge +1 lies 0.11 eV higher. (0/−2) lies 0.45 eV above the valence-band top and 1.32 eV below the conduction-band bottom. It takes more than one electron at once (negative U), and there the charge −1 lies 0.23 eV higher by a hydrogen-like estimate.", "Counting from the valence-band top, the study from r²SCAN+rVV10's energies, in the same gap, has (+2/0) at 0.01 eV; (0/−2) at 0.34 eV.", "At a charge of −2, its 4 nearest Te (at first 2.82 Å away) move about 0.3 Å inwards. At a charge of 0, one Te atom nearby moves 1.0 Å towards the site, and then has 1 Zn at 2.69 Å, 1 Te at 2.88 Å and 1 Cd at 2.90 Å, while one other Te atom moves 0.7 Å towards the site. At a charge of +2, one Te atom nearby moves 3.4 Å, into the empty site, and then has 3 Te at 2.88 to 3.00 Å.", "At a charge of 0 or above, the vacancy's holes can bond the anions around it in many ways. So further starting structures brought those anions together, or moved one towards the empty site. The most promising new structures, if any, were also relaxed in r²SCAN+rVV10, and count where it finds them clearly lower. A still lower one isn't ruled out. That near the valence-band top, and at so high a charge, (+2/0) may not lie in the gap at all, given the error of the correction for the cell's size.", "At a charge of +2 it has in effect become Te on Cd's site beside a vacancy of Te. No barrier to that change was calculated, so a plain vacancy may persist, with other levels. Only the nearest neighbours are listed, so longer bonds may be left out."]}, "run_times": {"this_property": ["Our DFT code, r²SCAN single point, 2 runs (12 atoms): 16 s (3×3×3 k-mesh) and 49 s (108 k-points) on 4 vCPUs (AMD EPYC).", "Our DFT code, r²SCAN single point with band energies (12 atoms, 3×3×3 k-mesh, bands at 80 k-points): 20 s on 16 vCPUs (AMD EPYC).", "Our DFT code, r²SCAN single point with band energies, 2 runs (12 atoms): 19 s (3×3×3 k-mesh, bands at 5 k-points) and 30 s (60 k-points, bands at 4 k-points) on 4 vCPUs.", "Our DFT code, HSE06 single point (12 atoms, 36 k-points): 2.8 min on 16 vCPUs (AMD EPYC).", "Our DFT code, r²SCAN DFPT Γ-point phonons, permittivity and Born charges with their ground state (12 atoms, 4×4×4 k-mesh, 6×6×6 k-mesh for the density and further k-points of its own for the field's response): 3.5 min on 16 vCPUs (AMD EPYC).", "pydefect, finite-size charge corrections, 27 runs: 2 to 3 s each on 4 vCPUs (AMD EPYC), summing to 58 s.", "Its runs, timed or not, include those on the perfect crystal, and the semilocal search for the defect's structures."]}}